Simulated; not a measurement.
{"formula": "Ag2CdSnSe3S", "space_group": "Cm", "property": "refractive index and optical absorption", "method": {"name": "r²SCAN+rVV10 by independent particles, moved to HSE06's gap, without excitons, local fields, phonons or spin–orbit coupling", "program": "dft", "known_error": "In our tests on 54 crystals with direct gaps over 1.2 eV, it missed the refractive index measured below the gap by 3% on average, while Abbe numbers were about a quarter too high, and absorption near the edge was often only half the measured."}, "notes": ["The onsets share the error of HSE06's gap. In our tests on 80 compounds of Cu or Ag, HSE06 missed the measured gap by 0.35 eV on average, and was usually too narrow.", "The remaining notes are on the crystal's structure and ground state.", "The ground state's two gaps alone don't show whether spin–orbit coupling has inverted the bands.", "r²SCAN+rVV10 puts Cu's and Ag's filled d levels too high, so such a compound's gap is typically 0.6 to 1.1 eV too narrow, and can close."], "caution": "Some of these results are doubtful; see the notes after them.", "structure": {"cell": {"a": 8.291, "b": 8.4, "c": 7.368, "beta": 123.91}, "sites": [["Ag", "4b", 0, 0.2329, 0], ["Cd", "2a", 0.497, 0, 0.4807], ["Sn", "2a", 1.0028, 0, 0.487], ["Se", "2a", 0.6323, 0, 0.2278], ["Se", "4b", 0.1203, 0.2435, 0.7353], ["S", "2a", 0.1244, 0, 0.2531]], "relaxed_in": "r²SCAN+rVV10", "starting_structure": "a calculated one from the Open Quantum Materials Database"}, "values": {"refractive_index_at_long_wavelengths": 2.79, "electronic_permittivity": 7.8, "refractive_index_at_589_nm": 2.9, "refractive_index_at_589_nm_by_polarisation": {"at 4° from a": 2.79, "along b": 2.86, "nearly perpendicular to the ab plane": 3.05}, "birefringence_at_long_wavelengths": 0.087, "birefringence_at_589_nm": 0.26, "abbe_number": null, "onset_of_direct_absorption_at_1_per_μm_eV": 0.87, "onset_above_band_gap_eV": 0.04, "onset_of_direct_absorption_at_10_per_μm_eV": 2.1, "direct_absorption_at_589_nm_per_μm": 10, "efficiency_of_an_ideal_solar_cell_0.5_μm_thick_by_direct_absorption_percent": 25.5}, "ground_state": {"method": "r²SCAN+rVV10", "program": "dft", "energy_above_hull_meV_per_atom": 18, "magnetic_order": "none"}, "notes_on_the_results": {"notes": ["Every transition is moved up by 0.58 eV, which makes the least direct gap 0.82 eV, as in HSE06. That is also its band gap.", "The transition across r²SCAN+rVV10's least direct gap, at Γ, is allowed: its Kane energy 2|p|²/m is 1.7 eV, as a mean over polarisations. Another strong transition lies only 0.06 eV higher, and isn't counted.", "Some polarisation reaches 1 per μm at 0.82 eV, and at 1.14 eV all of them do, a spread of 0.32 eV.", "Up to 8 eV, the mean ε₂, smoothed, has peaks of 3.8 at 2.8 eV, 8.2 at 5.4 eV and 7.6 at 6.9 eV.", "Light of 589 nm lies above the direct gap, so the index there is the real part of a complex one, which we haven't tested and which can change fast with the wavelength. The mean index doesn't rise from 656 nm to 486, where it is 2.86 and 2.76, so it has no Abbe number.", "Sunlight (AM1.5G) offers 53.2 mA/cm² above the band gap of 0.82 eV, of which a film 500 nm thick on a mirror, with no reflection at its front, absorbs 51.6. With only the radiative loss of a perfect absorber with that gap, a film's efficiency would be 25.5%. That is as uncertain as the absorption near the edge.", "The shift exceeds the gap that it corrects, so the strength of the absorption near the edge is uncertain."]}, "run_times": {"this_property": ["HSE06 single point with band energies, 2 runs (8 atoms, 75 k-points): 2.9 min (bands at 1 k-point) and 3.2 min (bands at 5 k-points) on 16 vCPUs (Intel Xeon).", "HSE06 single point (8 atoms, 75 k-points): 2.2 min on 16 vCPUs (Intel Xeon).", "r²SCAN+rVV10 single point with independent-particle optics, 2 runs (8 atoms, 147 k-points): 29 s (1 k-point for the optics, 11 empty bands) and 13 min (39 empty bands) on 4 vCPUs (AMD EPYC).", "Together these used 3.1 vCPU-hours."]}}